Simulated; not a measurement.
{"formula": "FrTlMnCl4", "space_group": "P2_1/m", "property": "effective masses", "method": {"name": "r²SCAN+U+rVV10 without spin–orbit coupling or phonons, as the bare bands' conductivity masses, averaged over each edge's carriers at 300 K", "program": "The DFT code and BoltzTraP2 26.3.1", "known_error": "We have no test on magnets, whose masses depend strongly on the functional and the U."}, "notes": ["A carrier's mass is the harmonic mean over directions.", "The distance to the next band is the least at one k-point, among the states within 0.1 eV of the edge.", "Spin–orbit coupling on its heavy atoms can change the masses markedly.", "The moments are held in their order, which a real crystal may have lost at 300 K. Another order, even of nearly the same energy, can halve or double a heavy mass.", "Values are capped at 50 mₑ. A heavier mass is only rough, and the interpolation's noise can make it far too light.", "These masses can depend strongly on the U, and with the same U two codes differed by a quarter in one of our tests. Real carriers in such a crystal may hop as small polarons, which are left out.", "Coordinates of k are in the reciprocal axes of the conventional cell.", "The remaining notes are on the crystal's structure and ground state.", "Nearly all the compounds of Fr from which the hull is built are copies of like elements' compounds, so a missing competing phase is likelier than usual.", "In our tests on five chlorides and bromides, the gap in r²SCAN with a U was up to 1.5 eV too narrow.", "With spin–orbit coupling a gap in r²SCAN+U+rVV10 is usually too narrow, so it needn't be nearer the real one than the gap without.", "r²SCAN+U+rVV10 can choose the wrong magnetic order, or give one to a crystal that really has none."], "caution": "The crystal's structure or ground state is in some doubt; see the notes after the results.", "values": {"electron_mass_mₑ": 0.9, "electron_masses_by_direction_mₑ": {"along a": 0.59, "along b": 0.62, "normal to the ab plane": 30}, "electron_density_of_states_mass_mₑ": 2.3, "effective_density_of_conduction_states_at_300_K_per_cm3": 8.9e+19, "conduction_bottom_at": "near k = (0.5, 0.31, −0.02)", "distance_to_the_next_conduction_band_of_its_spin_eV": 0.2, "hole_mass_mₑ": 2.5, "hole_masses_by_direction_mₑ": {"along b": 0.91, "along a": 11, "normal to the ab plane": "over 50"}, "hole_density_of_states_mass_mₑ": 5.0, "effective_density_of_valence_states_at_300_K_per_cm3": 2.8e+20, "valence_top_at": "Γ", "distance_to_the_next_valence_band_of_its_spin_eV": 0.08}, "structure": {"cell": {"a": 6.395, "b": 7.236, "c": 10.335, "beta": 114.18}, "sites": [["Fr", "2e", 0.1553, 0.25, 0.4061], ["Tl", "2e", 0.3239, 0.25, 0.9834], ["Mn", "2e", 0.6742, 0.25, 0.7912], ["Cl", "2e", 0.8815, 0.25, 0.0412], ["Cl", "2e", 0.8893, 0.25, 0.6555], ["Cl", "4f", 0.5612, 0.4861, 0.2637]], "relaxed_in": "r²SCAN+U+rVV10 (U = 1.7 eV on Mn)", "starting_structure": "a guess, made by putting other elements into another crystal's structure, with its cell estimated from like compounds, by learned potentials and a fit to DFT's volumes"}, "ground_state": {"method": "r²SCAN+U+rVV10", "program": "dft", "energy_above_hull_meV_per_atom": 53, "magnetic_order": "antiferromagnetic"}, "notes_on_the_results": {"notes": ["Holes, whose edge lies at Γ: 0.91 mₑ along b, 10.8 along a and over 970 normal to the ab plane, with a harmonic mean of 2.51. Their density-of-states mass, with all bands and valleys, is 5.04 mₑ. At the edge's own wavevector, the next band of its spin lies 0.20 eV lower. Among the states within 0.1 eV of the edge, that vertical distance falls to about 0.08 eV.", "The remaining notes are on the crystal's structure and ground state.", "The crystal's relaxation moved far from the starting structure."]}, "run_times": {"this_property": ["r²SCAN+U+rVV10 single point with band energies, 7 runs (14 atoms, 90 k-points, spin-polarised): from 91 s (bands at 2 k-points) to 6.0 min (bands at 320 k-points) on 16 vCPUs, summing to 27 min.", "BoltzTraP2, band interpolation and Boltzmann transport (14 atoms, 12 bands, 610 irreducible k-points): 27 s on 4 vCPUs (AMD EPYC).", "Together these used 7.1 vCPU-hours."]}}